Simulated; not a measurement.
{"formula": "C22H32CdN12O10", "space_group": "P-1", "property": "relaxed structure and formation energy", "method": {"name": "r²SCAN+rVV10", "program": "dft", "known_error": "On molecular and organic crystals with hydrogen in our tests, none with a Hubbard U, it put 14 formation energies 0.1 eV per atom below their measured enthalpies, and made volumes 5% too small, on average. Its competing phases and elements may have used any of our builds. Put on one zero, their energies agreed within 0.13 meV per atom in nine of ten, but about one magnetic run in fifty ended in another state."}, "notes": ["The hull is built from a list of measured and predicted phases of these elements, in the same method. Most of those were relaxed by a learned potential and then loosely by DFT, which in a few left the potential's cell as it was.", "The formation energy leaves out zero-point energy, which matters with so much hydrogen.", "The cohesive energy is relative to free atoms, and not to free molecules.", "An organic compound can lie far above the hull and still keep, since its bonds change only over high barriers.", "The groups are judged by their atoms' distances, and leave out bonds to metals.", "A label such as C1 counts that element's sites, in the structure's order.", "The formation energy is relative to hcp Cd, graphite, O₂ molecules, N₂ molecules and H₂ molecules.", "Our list of phases has no other structure of this formula, so none was compared.", "In a crystal of molecules, the gap in r²SCAN+rVV10 was typically 35 to 45% narrower than by G₀W₀ in our tests."], "values": {"formation_energy_eV_per_atom": -0.36, "energy_above_hull_meV_per_atom": 178, "cohesive_energy_eV_per_atom": 4.67, "band_gap_eV": 3.01, "gap_is_direct": false, "least_direct_gap_eV": 3.04, "density_g_per_cm3": 1.8, "volume_Å3_per_atom": 8.81, "magnetic_order": "none", "covalent_groups_of_non_metals_per_formula_unit": {"C6H6N5O2": 2, "C10H8N2": 1, "H2O": 6}, "dimensions_of_bonding": 0, "is_polar": false, "nearest_neighbours_Å": {"O–H": 0.98, "C–H": 1.08, "C–O": 1.23, "N–N": 1.31, "C–N": 1.33, "C–C": 1.38, "Cd–O": 2.23}, "neighbours": {"Cd": "6 O (2 at 2.23, 2 at 2.29 and 2 at 2.32 Å) [CdO₆ octahedron]", "C1 and C7": "3 H at 1.09 Å and 1 N at 1.46 Å", "C2": "1 O at 1.23 Å and 2 N at 1.38 and 1.40 Å", "C3": "2 N at 1.33 and 1.37 Å and 1 C at 1.39 Å", "C4 and C11": "1 H at 1.09 Å, 1 N at 1.33 to 1.34 Å and 1 C at 1.38 Å (N–C–C 123 to 124°)", "C5 and C9": "1 H at 1.08 Å and 2 C at 1.38 to 1.40 Å (C–C–C 119 to 120°)", "C6": "1 N at 1.35 Å and 2 C at 1.39 and 1.42 Å", "C8": "1 O at 1.23 Å, 1 N at 1.40 Å and 1 C at 1.42 Å", "C10": "3 C (2 at 1.40 and 1 at 1.48 Å)", "O1, O3 and O4": "2 H at 0.98 to 0.99 Å (106 to 112° apart) and 1 Cd at 2.23 to 2.32 Å", "O2 and O5": "1 C at 1.23 Å", "N1 and N5": "3 C at 1.37 to 1.46 Å", "N2 and N6": "1 C at 1.33 to 1.35 Å and 1 N at 1.31 to 1.35 Å (C–N–N 105 to 107°)", "N3": "2 N at 1.31 and 1.35 Å (112° apart)", "N4": "2 C at 1.33 and 1.34 Å (117° apart)", "H1": "1 O at 0.99 Å, facing 1 N at 1.75 Å (O–H···N 171°)", "H2 and H8": "1 O at 0.98 Å, facing 1 O at 1.70 to 1.75 Å (O–H···O 165 to 175°)", "H3, H4, H6, H7, H9, H11, H12, H14, H15 and H16": "1 C at 1.08 to 1.09 Å", "H5, H10 and H13": "1 O at 0.99 Å, facing 1 N at 1.76 Å (O–H···N 165 to 176°)"}, "lowest_mixture_of_other_formulas": [{"formula": "NH4CH2O2N", "space_group": "Ibam", "share_of_atoms": 0.643, "formation_energy_eV_per_atom": -0.731, "structure_is_from": "the Materials Project"}, {"formula": "C", "share_of_atoms": 0.214}, {"formula": "C3H6N6", "space_group": "P2_1/c", "share_of_atoms": 0.065, "formation_energy_eV_per_atom": -0.23}, {"formula": "NH3", "space_group": "P2_13", "share_of_atoms": 0.052, "formation_energy_eV_per_atom": -0.365, "structure_is_from": "the Materials Project"}, {"formula": "CdO", "space_group": "Fm-3m", "share_of_atoms": 0.026, "formation_energy_eV_per_atom": -1.313, "structure_is_from": "the Materials Project"}], "energy_above_that_mixture_meV_per_atom": 178}, "structure": {"cell": {"a": 8.479, "b": 8.82, "c": 10.583, "alpha": 107.53, "beta": 107.1, "gamma": 102.75}, "sites": [["Cd", "1a", 0, 0, 0], ["C", "2i", 0.1148, 0.7119, 0.4503], ["C", "2i", 0.1343, 0.2319, 0.4966], ["C", "2i", 0.1812, 0.5003, 0.666], ["C", "2i", 0.2277, 0.6039, 0.1109], ["C", "2i", 0.2928, 0.4942, 0.0347], ["C", "2i", 0.3578, 0.556, 0.6905], ["C", "2i", 0.3786, 0.1643, 0.4498], ["C", "2i", 0.4359, 0.4482, 0.621], ["C", "2i", 0.4431, 0.2725, 0.8754], ["C", "2i", 0.4622, 0.5557, 0.04], ["C", "2i", 0.478, 0.828, 0.193], ["O", "2i", 0.0343, 0.8758, 0.1658], ["O", "2i", 0.0377, 0.0899, 0.4084], ["O", "2i", 0.1055, 0.2583, 0.1863], ["O", "2i", 0.2719, 0.0279, 0.0099], ["O", "2i", 0.4086, 0.5168, 0.3625], ["N", "2i", 0.0697, 0.342, 0.5712], ["N", "2i", 0.1442, 0.6258, 0.7454], ["N", "2i", 0.2973, 0.7569, 0.8173], ["N", "2i", 0.3155, 0.7687, 0.1872], ["N", "2i", 0.3139, 0.2875, 0.5264], ["N", "2i", 0.4262, 0.7187, 0.7865], ["H", "2i", 0.0236, 0.3111, 0.2161], ["H", "2i", 0.0422, 0.9581, 0.256], ["H", "2i", 0.1332, 0.7688, 0.3749], ["H", "2i", 0.0981, 0.5574, 0.1111], ["H", "2i", 0.1484, 0.856, 0.1869], ["H", "2i", 0.157, 0.6022, 0.4315], ["H", "2i", 0.19, 0.8036, 0.5601], ["H", "2i", 0.2231, 0.3432, 0.2385], ["H", "2i", 0.2099, 0.3631, 0.9738], ["H", "2i", 0.2999, 0.9383, 0.9474], ["H", "2i", 0.3111, 0.214, 0.8651], ["H", "2i", 0.3258, 0.0435, 0.4556], ["H", "2i", 0.3792, 0.1181, 0.0864], ["H", "2i", 0.339, 0.1485, 0.3375], ["H", "2i", 0.4527, 0.0372, 0.7465], ["H", "2i", 0.4793, 0.7876, 0.498]], "relaxed_in": "r²SCAN+rVV10", "before_relaxation": {"source": "a measured one from the Crystallography Open Database", "space_group": "P-1", "cell": {"a": 8.593, "b": 9.04, "c": 10.931, "alpha": 109.29, "beta": 107.64, "gamma": 101.82}, "sites": [["Cd", "1a", 0, 0, 0], ["C", "2i", 0.1011, 0.7203, 0.4512], ["C", "2i", 0.1499, 0.2335, 0.5017], ["C", "2i", 0.1884, 0.5002, 0.6668], ["C", "2i", 0.2313, 0.6023, 0.1104], ["C", "2i", 0.2974, 0.4938, 0.036], ["C", "2i", 0.3616, 0.5591, 0.6921], ["C", "2i", 0.3967, 0.1747, 0.4571], ["C", "2i", 0.4433, 0.4553, 0.6245], ["C", "2i", 0.4482, 0.2742, 0.8793], ["C", "2i", 0.462, 0.5557, 0.0397], ["C", "2i", 0.4732, 0.8248, 0.189], ["O", "2i", 0.0368, 0.8838, 0.1608], ["O", "2i", 0.059, 0.0913, 0.4151], ["O", "2i", 0.0972, 0.2569, 0.1807], ["O", "2i", 0.2685, 0.0267, 0.0107], ["O", "2i", 0.4038, 0.5058, 0.3594], ["N", "2i", 0.0823, 0.3398, 0.5739], ["N", "2i", 0.1462, 0.622, 0.7436], ["N", "2i", 0.296, 0.756, 0.8164], ["N", "2i", 0.3148, 0.7664, 0.1848], ["N", "2i", 0.3274, 0.2937, 0.5322], ["N", "2i", 0.4262, 0.7214, 0.7871], ["H", "2i", 0.034, 0.303, 0.213], ["H", "2i", 0.047, 0.953, 0.2366], ["H", "2i", 0.1181, 0.7972, 0.407], ["H", "2i", 0.1199, 0.5574, 0.1083], ["H", "2i", 0.129, 0.865, 0.176], ["H", "2i", 0.1363, 0.6257, 0.4101], ["H", "2i", 0.1716, 0.7785, 0.5532], ["H", "2i", 0.2001, 0.32, 0.229], ["H", "2i", 0.2311, 0.3786, 0.9832], ["H", "2i", 0.295, 0.952, 0.961], ["H", "2i", 0.334, 0.2264, 0.8708], ["H", "2i", 0.3483, 0.0657, 0.4556], ["H", "2i", 0.3601, 0.099, 0.0728], ["H", "2i", 0.3647, 0.1642, 0.3599], ["H", "2i", 0.4644, 0.0592, 0.7582], ["H", "2i", 0.4765, 0.7853, 0.4941]]}}, "measured": ["Measured at 100 K: a = 8.593 Å, b = 9.040 Å, c = 10.931 Å, α = 109.29°, β = 107.64° and γ = 101.82° (Dalton Transactions, 2012; COD 3000002). The relaxed volume is 5.6% smaller. In the measured cell, the relaxed fractional coordinates put every atom but H within 0.18 Å of its measured place, and every H within 0.44 Å. A measured place of H is often rough, above all where it was found with X-rays, which hardly see H and put it too near the atom that it is bonded to."], "notes_on_the_results": {"notes": ["DFT reaches this structure both by itself and after a learned potential has taken the relaxation's first steps. No distortion of lower symmetry was looked for, except any that an order of spins or orbitals brings, so the crystal may be unstable against one.", "Its volume ends 6% smaller than in the measured structure from which it began. The calculation leaves out thermal and zero-point expansion.", "The strongest bonds, judged by their lengths, form separate C₁₀H₈N₂, CdO₆H₁₂ and C₆H₆O₂N₅ groups, and the shortest contact between those is O–H at 1.70 Å. Between atoms other than H it is O–O at 2.68 Å.", "No moments survive from a start with parallel spins.", "The band gap is indirect, from the zone-boundary point k = (0, 0.5, 0) to the zone-boundary point k = (0.5, 0, 0). The least direct gap lies at the zone-boundary point k = (0, 0.5, 0). Here k is in the reciprocal axes of the conventional cell."]}, "run_times": {"relaxation_and_ground_state": ["The learned potential PET-MAD, first guess at the structure, which DFT may not use (77 atoms): 81 s on 4 vCPUs (AMD EPYC).", "r²SCAN+rVV10 single point, 2 runs (77 atoms, 18 k-points, spin-polarised): 16 to 19 s each on 16 vCPUs (AMD EPYC).", "r²SCAN+rVV10 relaxation, 4 runs (77 atoms): from 11 s (18 k-points, 2 steps) to 59 s (18 k-points, 16 steps) on 16 vCPUs (AMD EPYC), summing to 2.0 min.", "r²SCAN+rVV10 single point with band energies, 3 runs (77 atoms, 18 k-points): from 15 s (bands at 15 k-points) to 25 s (bands at 97 k-points) on 16 vCPUs (AMD EPYC), summing to 62 s.", "Together these used 63 vCPU-minutes."]}}